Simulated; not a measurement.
{"formula": "SrSnN2", "space_group": "I-42d", "property": "large polarons", "method": {"name": "r²SCAN, by Fröhlich's model and Feynman's solution of it, from the band masses, the Born charges and the vibrations at Γ", "program": "dft", "known_error": "In our tests on six simple semiconductors and halides, the electrons' coupling lay within 20% of the value that follows from measurements in five (listed by Devreese, arXiv:cond-mat/0004497) and was half of it in CuCl (whose measured phonon we took from memory), and holes, edges of d or f bands and compounds of Pb, Bi or Po weren't tested."}, "notes": ["Spin–orbit coupling is left out. Where an edge is made of the levels of Sn, other than s levels, it can change that carrier's mass severalfold, and the other values change with the mass.", "Masses are in electron masses, at the polar phonons' energy from each band edge, and α is the Fröhlich coupling. The model leaves out short-range forces, which can trap a carrier whatever its α.", "The remaining notes are on the crystal's structure and ground state.", "The gap in r²SCAN is typically 20 to 30% too narrow, by our tests."], "caution": "Some of these results are doubtful; see the notes after them.", "values": {"electron_frohlich_coupling": 0.859, "electron_polaron_binding_meV": 47, "electron_polaron_mass_m_e": 0.31, "hole_frohlich_coupling": 1.76, "hole_polaron_binding_meV": 99, "hole_polaron_mass_m_e": 1.6, "mean_longitudinal_polar_phonon_meV": 53}, "structure": {"cell": {"a": 5.926, "c": 7.742}, "sites": [["Sr", "4a", 0, 0, 0], ["Sn", "4b", 0, 0, 0.5], ["N", "8d", 0.3167, 0.25, 0.125]], "relaxed_in": "r²SCAN", "starting_structure": "a calculated one from the Alexandria database"}, "ground_state": {"method": "r²SCAN", "program": "dft", "energy_above_hull_meV_per_atom": 0, "magnetic_order": "none"}, "notes_on_the_results": {"notes": ["ε∞ is 5.85 and ε₀ is 14.9, and 1/ε∞ − 1/ε₀, as a mean over directions, is 0.103. The longitudinal polar modes that screen most lie between 21 and 86 meV. One mean stands for them only roughly.", "Electrons, at Γ: the conductivity mass is 0.26, and α uses ⟨√m⟩² = 0.26. Summed over the polar modes, α is 0.86, and with a mean phonon of 54 meV the length √(ħ/2mω) is 16.6 Å. The polaron is bound by 46.7 meV, and its mass is 0.31.", "Holes, at Γ: the conductivity mass is 0.95, and α uses ⟨√m⟩² = 1.2. Summed over the polar modes, α is 1.76, and with a mean phonon of 55 meV the length √(ħ/2mω) is 7.7 Å. The polaron is bound by 99.1 meV, and its mass is 1.6. With the band's anisotropy, the coupling adds to the polaron's mass, to first order, as α = 2.62 would in a round band. By direction and band, the masses run from about 0.30 to 2.6 or more, so one mass stands for them only roughly.", "Each band within 0.12 eV of an edge is calculated out to 0.4 Å⁻¹ from it, and interpolated smoothly between the calculated directions. The conductivity mass is from the carriers' mean squared speed in those bands, by Boltzmann's weights. Their kT is set to two fifths of the phonons' energy, so that a parabolic band's current would be carried at that energy.", "For the coupling and the range of masses, a band is taken as a parabola in each direction, which understates α and the polaron's mass where it flattens further out. Where it doesn't reach the phonons' energy, the parabola is fitted where it comes nearest to that, and is rough. In the coupling, a split-off band counts by its Boltzmann factor at 300 K, or is left out if it's over 0.04 eV away and flat in some direction. A polaron's mass is the conductivity mass times the factor that Feynman's whole solution gives for the ellipsoid that best fits its band.", "In this method a strain lowers the structure's energy, so it is mechanically unstable, and these values are for it undistorted."]}, "run_times": {"this_property": ["r²SCAN DFPT Γ-point phonons, permittivity and Born charges with their ground state (8 atoms, 5×5×5 k-mesh, further k-points of its own for the field's response): 35 s on 16 vCPUs (Intel Xeon).", "r²SCAN single point with band energies (8 atoms, 75 k-points, bands at 49 k-points): 12 s on 4 vCPUs (Intel Xeon).", "Together these used 10 vCPU-minutes."]}}